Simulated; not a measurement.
{"material": "Lu3Ir2Ge3", "space_group": "Cmcm (63)", "method": "Plane-wave PAW DFT in our DFT code, on a perfect, fully ordered crystal, which may really be disordered, or stable only at another pressure or temperature. The main method, r²SCAN, relaxed it at 0 K within its space group, and searched its primitive cell for a lower electronic or magnetic state. Its Fermi surface is in r²SCAN, PBEsol, LAK (the meta-GGA of Lebeda, Aschebrock and Kümmel), HSE06 and r²SCAN with spin–orbit coupling, all from that structure and any moments, with no further search. Spin–orbit coupling is left out unless it's named. The interpolated bands were cut into sheets at a row of energies, for a thermal mean at 295 K, and Chambers's formula was summed over the electrons' semiclassical orbits on them, without magnetic breakdown. Except in any section on phonons, the scattering isn't calculated. Every state is assumed to have either the same mean free path λ or the same relaxation time, whose size then cancels from the weak-field Hall coefficient. In r²SCAN with spin–orbit coupling the sheets are the program's coarser ones, since the run with the usual ones failed. The Hall tensors for assumed scattering in r²SCAN with spin–orbit coupling, at 295 K, and any bands' parts of them, come instead from further runs, in which our own code summed the weak-field limit of Chambers's formula over the sheets' triangles, with no orbits. Those sheets were cut at the usual accuracy, though in r²SCAN with spin–orbit coupling without the program's optional refinement.", "definitions": "The Hall tensor R is that of E = (R B) × J, and is negative for electrons. Its mean is a third of its trace. The Hall density is 1/|eR|, from that mean, and counts the carriers only for a single round pocket. ρλ is the resistivity times an equal path, and its mean is that of the mean conductivity. The Hall mobility is the size of the mean R over the mean resistivity, so in an anisotropic metal it mixes directions. It's left out where the anisotropy is extreme, or puts it above the mobility for every choice of axes. The ballistic conductance is per area of the named plane. x lies along a, y in the plane of a and b, and z at right angles to both.", "tests": "Our tests, as shares of a Hall tensor's largest component (or of 0.5e-10 m³/C, if that is more), for assumed scattering: in the main method, finer meshes and sheets moved about 4,000 metals' tensors at 0 K by a median 0.3%, about one in 100 by over 10%, and the worst by 56%. Our own sum over the triangles stands in for the orbits where the usual sheets failed, where ρλ differs over tenfold between directions, or where the tensors at 0 and 295 K lie very far apart. In PBEsol, VASP with BoltzTraP2 repeated 131 cells of up to 8 atoms within a median 2.5% for equal paths and 5% for equal times, though a tenth were over about 20% off, and the worst 73%. The finer settings moved the mean transverse magnetoresistance at 100 T nm by a median 0.3% of itself and up to 20%, where it's over 0.001%. HSE06's k-mesh is twice as coarse as the others', and neither it nor the phonons' meshes were tested.", "lab_check": "Our Hall coefficients missed their lab check, which was fixed beforehand for equal paths. In 15 nonmagnetic compounds at room temperature, two of them silicides and none an aluminide, the main method's differed from the measured ones by a median 59%, with one sign wrong, and 5 of 14 elements' signs were wrong too. For equal times the compounds' differed by 57%, with no sign wrong. With the phonons' own scattering they differed by 39%, with no sign wrong, in the 14 that gave a value. Most of the measurements are of films or were read off figures, and three doubtful ones were left out. Other studies of three of our worst misses, which we looked for only afterwards, differ from those used by up to tenfold and lie nearer to ours, so these figures may overstate our errors up to twofold.", "series": ["Crystals in Cmcm with 2+4 Ge, 2+4 Lu and 4 X in the primitive cell: Hall coefficients"], "doubts": ["Some of these results are doubtful; see the notes after them."], "with_the_phonons'_scattering": "Its phonons weren't calculated, so its stability is unchecked too.", "Hall_coefficient_at_295_K_for_assumed_scattering_1e-10_m3_C": {"r²SCAN": {"equal_mean_free_paths": {"field along a": -7.43, "field along b": 1.14, "field along c": 1.15, "mean": -1.71}, "equal_relaxation_times": {"field along a": -3.85, "field along b": 3.05, "field along c": 6.21, "mean": 1.8}}, "PBEsol": {"equal_mean_free_paths": {"field along a": -8.27, "field along b": 0.839, "field along c": 1.67, "mean": -1.92}, "equal_relaxation_times": {"field along a": -5.59, "field along b": 2.28, "field along c": 6.2, "mean": 0.965}}, "LAK": {"equal_mean_free_paths": {"field along a": -7.91, "field along b": 0.914, "field along c": 2.19, "mean": -1.6}, "equal_relaxation_times": {"field along a": -3.51, "field along b": 3.24, "field along c": 6.78, "mean": 2.17}}, "HSE06": {"equal_mean_free_paths": {"field along a": -8.58, "field along b": 0.629, "field along c": 3.06, "mean": -1.63}, "equal_relaxation_times": {"field along a": -2.73, "field along b": 3.62, "field along c": 6.98, "mean": 2.62}}, "r²SCAN with spin–orbit coupling": {"equal_mean_free_paths": {"field along a": -7.21, "field along b": 2.88, "field along c": 2.35, "mean": -0.661}, "equal_relaxation_times": {"field along a": -4.34, "field along b": 4.16, "field along c": 7.16, "mean": 2.33}}}, "its_mean_for_equal_paths": {"sign": "All 5 methods with a value have it negative, though they share that assumption.", "range_across_methods_1e-10_m3_C": 1.26, "as_percent_of_their_mean_size": 84.0, "equal_times_give_the_opposite_sign_in": ["r²SCAN", "PBEsol", "LAK", "HSE06", "r²SCAN with spin–orbit coupling"]}, "by_band_in_r²SCAN_for_equal_paths": {"about": "The bands near the Fermi level, upwards in energy, but for those with next to no part. Two that a screw axis sticks together on a face of the zone count as one.", "bands": [{"percent_of_the_conductivity": 0.4, "part_of_the_mean_Hall_coefficient_1e-10_m3_C": 0.163}, {"percent_of_the_conductivity": 37.6, "part_of_the_mean_Hall_coefficient_1e-10_m3_C": 3.2}, {"percent_of_the_conductivity": 41.6, "part_of_the_mean_Hall_coefficient_1e-10_m3_C": -0.54}, {"percent_of_the_conductivity": 20.4, "part_of_the_mean_Hall_coefficient_1e-10_m3_C": -4.54}]}, "magnetoresistance": {"about": "The rise of the resistivity in a field, in % and to no finer than 0.001, for equal paths. It depends only on the field times the path. A mean is over fields and currents along x, y and z. These values have no lab check.", "transverse_mean": {"r²SCAN": {"100 T nm": 1.4, "1000 T nm": 39.0}, "PBEsol": {"100 T nm": 1.4, "1000 T nm": 39.0}, "LAK": {"100 T nm": 1.4, "1000 T nm": 39.0}, "HSE06": {"100 T nm": 1.4, "1000 T nm": 40.0}, "r²SCAN with spin–orbit coupling": {"100 T nm": 1.3, "1000 T nm": 45.0}}, "longitudinal_mean": {"r²SCAN": {"100 T nm": 0.52, "1000 T nm": 9.1}, "PBEsol": {"100 T nm": 0.49, "1000 T nm": 9.0}, "LAK": {"100 T nm": 0.53, "1000 T nm": 9.0}, "HSE06": {"100 T nm": 0.54, "1000 T nm": 9.0}, "r²SCAN with spin–orbit coupling": {"100 T nm": 0.41, "1000 T nm": 8.0}}, "in_r²SCAN_at_100_T_nm": {"field along x": {"current along x": 0.43, "current along y": 1.1, "current along z": 1.8}, "field along y": {"current along x": 0.93, "current along y": 0.46, "current along z": 2.2}, "field along z": {"current along x": 0.88, "current along y": 1.4, "current along z": 0.68}}}, "Fermi_surface": {"r²SCAN": {"rho_lambda_1e-16_ohm_m2": {"along a": 16.6, "along b": 35.3, "along c": 29.2, "mean": 24.4}, "mean_speed_1e5_m_s": 5.08, "ballistic_conductance_1e15_S_m2": {"(001)": 0.26, "(100)": 0.378, "(010)": 0.245, "(110)": 0.367, "(101)": 0.374, "(011)": 0.246, "(111)": 0.363}}, "PBEsol": {"rho_lambda_1e-16_ohm_m2": {"along a": 16.7, "along b": 32.7, "along c": 29.0, "mean": 24.0}, "mean_speed_1e5_m_s": 4.71, "ballistic_conductance_1e15_S_m2": {"(001)": 0.263, "(100)": 0.38, "(010)": 0.26, "(110)": 0.37, "(101)": 0.376, "(011)": 0.257, "(111)": 0.366}}, "LAK": {"rho_lambda_1e-16_ohm_m2": {"along a": 16.9, "along b": 36.2, "along c": 29.6, "mean": 24.9}, "mean_speed_1e5_m_s": 5.23, "ballistic_conductance_1e15_S_m2": {"(001)": 0.256, "(100)": 0.372, "(010)": 0.24, "(110)": 0.361, "(101)": 0.367, "(011)": 0.24, "(111)": 0.357}}, "HSE06": {"rho_lambda_1e-16_ohm_m2": {"along a": 17.2, "along b": 38.2, "along c": 30.9, "mean": 25.7}, "mean_speed_1e5_m_s": 6.04, "ballistic_conductance_1e15_S_m2": {"(001)": 0.247, "(100)": 0.361, "(010)": 0.229, "(110)": 0.351, "(101)": 0.357, "(011)": 0.229, "(111)": 0.347}}, "r²SCAN with spin–orbit coupling": {"rho_lambda_1e-16_ohm_m2": {"along a": 17.2, "along b": 36.1, "along c": 34.7, "mean": 26.2}, "mean_speed_1e5_m_s": 4.66, "ballistic_conductance_1e15_S_m2": {"(001)": 0.215, "(100)": 0.358, "(010)": 0.236, "(110)": 0.349, "(101)": 0.354, "(011)": 0.227, "(111)": 0.345}}}, "at_0_K": {"Hall_coefficient_1e-10_m3_C": {"r²SCAN": {"equal_mean_free_paths": {"field along a": -7.79, "field along b": 0.661, "field along c": 0.889, "mean": -2.08}, "equal_relaxation_times": {"field along a": -3.68, "field along b": 3.0, "field along c": 6.19, "mean": 1.84}}}, "largest_change_of_a_component_with_finer_meshes_and_sheets_in_r²SCAN": {"equal_mean_free_paths": {"1e-10_m3_C": 0.023, "percent_of_the_largest_component": 0.3}, "equal_relaxation_times": {"1e-10_m3_C": 0.012, "percent_of_the_largest_component": 0.2}}}, "copper_calculated_likewise": {"Hall_coefficient_at_295_K_1e-10_m3_C": {"with_the_phonons'_scattering": {"r²SCAN": -0.399, "PBEsol": -0.389, "RPBE": -0.477}, "equal_mean_free_paths": {"r²SCAN": -0.357, "PBEsol": -0.358, "LAK": -0.35, "HSE06": -0.375}, "equal_relaxation_times": {"r²SCAN": -0.452, "PBEsol": -0.453, "LAK": -0.444, "HSE06": -0.472}}, "transverse_magnetoresistance_at_100_T_nm_percent": {"r²SCAN": 0.027, "PBEsol": 0.027, "LAK": 0.027, "HSE06": 0.028}}, "structure_in_r²SCAN": {"conventional_cell": {"lengths_A": [4.2528, 10.2216, 14.0153], "angles_deg": [90.0, 90.0, 90.0]}, "primitive_vectors_A": [[2.1264, -5.1108, 0.0], [2.1264, 5.1108, 0.0], [0.0, 0.0, 14.0153]], "fractional_sites": [["Lu", 0.8569, 0.1431, 0.25], ["Lu", 0.1431, 0.8569, 0.75], ["Lu", 0.5844, 0.4156, 0.1104], ["Lu", 0.4156, 0.5844, 0.6104], ["Lu", 0.5844, 0.4156, 0.3896], ["Lu", 0.4156, 0.5844, 0.8896], ["Ir", 0.7001, 0.2999, 0.6028], ["Ir", 0.2999, 0.7001, 0.1028], ["Ir", 0.7001, 0.2999, 0.8972], ["Ir", 0.2999, 0.7001, 0.3972], ["Ge", 0.1526, 0.8474, 0.25], ["Ge", 0.8474, 0.1526, 0.75], ["Ge", 0.8778, 0.1222, 0.0352], ["Ge", 0.1222, 0.8778, 0.5352], ["Ge", 0.8778, 0.1222, 0.4648], ["Ge", 0.1222, 0.8778, 0.9648]]}, "notes_on_the_results": {"doubts": ["In HSE06 the program warned of a possible lower state, with a gap or unpaired spins, though true metals can get that warning too. None was searched for.", "The mean Hall coefficient's sign depends on the scattering: r²SCAN's for equal paths is the opposite of that for equal times, and so may be wrong.", "In r²SCAN its bands' parts of the mean Hall coefficient for equal paths nearly cancel, so unequal scattering could change even its sign.", "In r²SCAN its ρλ differs 2.1-fold between directions, so a polycrystal's Hall coefficient can lie far from this mean."]}, "run_times": ["r²SCAN relaxation of the crystal, with a search for lower electronic states, in our DFT code (16 atoms): 470 s on 32 vCPUs (AMD EPYC).", "r²SCAN Fermi sheets at 295 K, with their orbits in a magnetic field, in our DFT code (16 atoms): 765 s on 16 vCPUs (Intel Xeon).", "r²SCAN Fermi sheets at 0 K, with their orbits in a magnetic field, in our DFT code, 2 runs (16 atoms): 109 to 210 s each on 16 vCPUs (AMD EPYC).", "PBEsol Fermi sheets at 295 K, with their orbits in a magnetic field, in our DFT code (16 atoms): 273 s on 16 vCPUs (AMD EPYC).", "LAK Fermi sheets at 295 K, with their orbits in a magnetic field, in our DFT code (16 atoms): 331 s on 16 vCPUs (Intel Xeon).", "HSE06 Fermi sheets at 295 K, with their orbits in a magnetic field, in our DFT code (16 atoms): 474 s on 16 vCPUs (AMD EPYC).", "r²SCAN with spin–orbit coupling Fermi sheets at 295 K, with their orbits in a magnetic field, in our DFT code, in which at least one calculation stopped for want of memory: 366 s on 16 vCPUs (AMD EPYC).", "r²SCAN with spin–orbit coupling Fermi sheets at 295 K, with their orbits in a magnetic field, in our DFT code (16 atoms): 328 s on 16 vCPUs (Intel Xeon).", "r²SCAN with spin–orbit coupling Fermi sheets at 295 K, for the sum over their triangles, in our DFT code, in which at least one calculation stopped for want of memory: 820 s on 16 vCPUs (Intel Xeon).", "r²SCAN with spin–orbit coupling Fermi sheets at 295 K, for the sum over their triangles, in our DFT code (16 atoms): 251 s on 32 vCPUs (AMD EPYC)."]}